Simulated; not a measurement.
{"formula": "Na2MgAlF7", "space_group": "Imma", "property": "Seebeck coefficient against doping and temperature", "of": {"carriers": "holes"}, "method": {"name": "Boltzmann equation at a constant relaxation time, on r²SCAN's bands with spin–orbit coupling", "program": "The DFT code and BoltzTraP2 26.3.1", "known_error": "In our only tests with gaps over 1 eV in r²SCAN, on three oxides and TiCoSb, whose gaps reach 2.2 eV, it fell short of all 14 measured coefficients, typically by a third."}, "notes": ["BoltzTraP2 interpolated the bands from 88 k-points that symmetry leaves distinct, and misses further points near the edges by about 2 meV.", "Each mass is that of one parabolic band with as many holes and the same conductivity or Seebeck coefficient.", "The values without an axis are for grains of all orientations side by side.", "While one sign of carrier conducts, the coefficient depends on how the relaxation time changes with energy, and not on its length. The second set of values has scattering in proportion to the density of states, which in doped crystals missed measurements by more, nearly always falling short, and sometimes had the wrong sign.", "Doping only moves the Fermi level in the static crystal's bands, which is crude at 10²¹ per cm³. Phonon drag and polarons are left out, and whether the crystal can be so doped or so heated isn't calculated.", "The remaining notes are on the crystal's structure and ground state.", "The gap of a halide in r²SCAN is typically 25 to 35% too narrow, by our tests."], "caution": "Some of these results are doubtful; see the notes after them.", "values": {"net_doping_per_cm3": [1e+18, 1e+19, 1e+20, 1e+21], "seebeck_coefficient_microvolt_per_K": {"300 K": [783, 585, 386, 191], "600 K": [851, 652, 454, 256], "900 K": [892, 694, 496, 298]}, "seebeck_coefficient_with_scattering_by_density_of_states_microvolt_per_K": {"300 K": [734, 536, 338, 144], "600 K": [811, 613, 415, 217], "900 K": [860, 661, 463, 265]}, "seebeck_coefficient_by_axis_microvolt_per_K": {"a": {"300 K": [778, 579, 381, 189], "600 K": [853, 654, 456, 259], "900 K": [893, 695, 496, 298]}, "b": {"300 K": [783, 585, 386, 187], "600 K": [839, 640, 442, 243], "900 K": [878, 679, 481, 282]}, "c": {"300 K": [825, 627, 431, 256], "600 K": [916, 718, 520, 323], "900 K": [954, 756, 558, 360]}}, "conductivity_over_relaxation_time_1e18_per_ohm_m_s": {"300 K": [0.0031, 0.031, 0.31, 2.8], "600 K": [0.0016, 0.016, 0.16, 1.5], "900 K": [0.00098, 0.0098, 0.098, 0.94]}, "conductivity_over_relaxation_time_by_axis_1e18_per_ohm_m_s": {"a": {"300 K": [0.004, 0.04, 0.39, 3.5], "600 K": [0.002, 0.02, 0.2, 1.8], "900 K": [0.0012, 0.012, 0.12, 1.2]}, "b": {"300 K": [0.005, 0.05, 0.5, 4.6], "600 K": [0.0024, 0.024, 0.24, 2.2], "900 K": [0.0014, 0.014, 0.14, 1.3]}, "c": {"300 K": [0.00046, 0.0046, 0.045, 0.42], "600 K": [0.00037, 0.0037, 0.037, 0.37], "900 K": [0.00032, 0.0032, 0.032, 0.31]}}, "fermi_level_below_the_valence_band_top_eV": {"300 K": [-0.18, -0.12, -0.06, 0.0], "600 K": [-0.43, -0.31, -0.19, -0.07], "900 K": [-0.7, -0.52, -0.34, -0.16]}, "conductivity_mass_in_electron_masses": {"300 K": [9.0, 9.0, 9.0, 10], "600 K": [18, 18, 18, 19], "900 K": [29, 29, 29, 30]}, "seebeck_mass_in_electron_masses": {"300 K": [9.4, 9.4, 9.4, 8.9], "600 K": [7.9, 7.9, 7.9, 7.7], "900 K": [7.3, 7.3, 7.3, 7.2]}, "highest_power_factor_over_relaxation_time_1e10_W_per_m_K2_s": {"300 K": 10, "600 K": 9.7, "900 K": 8.3}, "doping_at_that_power_factor_per_cm3": {"300 K": 1e+21, "600 K": 1e+21, "900 K": 1e+21}, "seebeck_coefficient_at_that_power_factor_microvolt_per_K": {"300 K": 191, "600 K": 256, "900 K": 298}, "gap_of_these_bands_eV": 7.83}, "structure": {"cell": {"a": 7.027, "b": 9.977, "c": 7.299}, "sites": [["Na", "4a", 0, 0, 0], ["Na", "4c", 0.25, 0.25, 0.25], ["Mg", "4d", 0.25, 0.25, 0.75], ["Al", "4b", 0, 0, 0.5], ["F", "4e", 0, 0.25, 0.8638], ["F", "8h", 0, 0.0867, 0.2784], ["F", "16j", 0.186, 0.1125, 0.569]], "relaxed_in": "r²SCAN", "starting_structure": "a measured one from the Crystallography Open Database"}, "ground_state": {"method": "r²SCAN", "program": "dft", "energy_above_hull_meV_per_atom": 0, "magnetic_order": "none"}, "notes_on_the_results": {"notes": ["The holes are so heavy that they may hop rather than move in bands, which the calculation assumes.", "The bands have a gap of 7.83 eV, against a gap of 7.83 eV without spin–orbit coupling.", "Within 0.3 eV of their top, the valence bands have maxima at a point near k = (0.56, 0, 0) (2 valleys), at the zone-boundary point k = (0.5, 0, 0.5) (2 valleys, 0.06 eV lower), at the zone-boundary point k = (0.5, 0, 0.5) (one valley, 0.11 eV lower), at the zone-boundary point k = (0.5, 0.5, 0.5) (2 valleys, 0.13 eV lower) and further off at other points. Here k is in the reciprocal axes of the conventional cell. Valleys with a barrier of under 15 meV between them count as one.", "The highest power factor is sought among the dopings of 10¹⁷ to 10²¹ per cm³ that give the coefficient the carriers' own sign, and leave the Fermi level within 0.5 eV of the gap. At 300, 600 and 900 K it is still rising at one of those limits."]}, "run_times": {"this_property": ["r²SCAN+SOC single point with band energies, 3 runs (22 atoms, 48 k-points): from 13 s (bands at 25 k-points) to 29 s (bands at 69 k-points) on 16 vCPUs (AMD EPYC), summing to 59 s.", "BoltzTraP2, band interpolation and Boltzmann transport (22 atoms, 23 bands, 88 irreducible k-points): 9 s on 4 vCPUs (AMD EPYC).", "BoltzTraP2, band interpolation and search for valleys (22 atoms, 23 bands, 88 irreducible k-points): 3 s on 4 vCPUs (Intel Xeon).", "Together these used 17 vCPU-minutes."]}}